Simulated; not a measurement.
{"formula": "Cu3TaSe3S", "space_group": "R3m", "property": "vacancy", "of": {"defect": "Cu vacancy", "charge": 0}, "method": {"name": "r²SCAN supercell, relaxed in a fixed cell", "program": "dft", "known_error": "In 25 pure metals the vacancy's energy was 0.3 eV from the measured one on average and up to 1.1 eV off, and five vacancies other than O's in compounds with a gap were 0.2 to 1.1 eV too low; no alloy or metallic compound was checked, and of magnetic compounds only two oxides, whose O vacancies were 0.3 and 0.9 eV too high."}, "notes": ["It is in a supercell of 64 atoms that repeats every 11.2 Å.", "In the compound the chemical potential of Cu is at most its element's, and wherever it is lower, the vacancy costs less by as much.", "This functional tends to spread holes that may really be localised, with a distortion and a deep level, and no starting structure was made to localise a single one.", "Only the neutral defect was calculated, though in a crystal with a gap a charged one may cost less.", "The values leave out spin–orbit coupling.", "The remaining notes are on the crystal's structure and ground state.", "r²SCAN puts Cu's and Ag's filled d levels too high, so such a compound's gap is typically 0.6 to 1.1 eV too narrow, and can close."], "caution": "Some of these results are doubtful; see the notes after them.", "structure": {"cell": {"a": 7.89, "c": 9.894}, "sites": [["Cu", "9b", 0.1637, 0.8363, 0], ["Ta", "3a", 0, 0, 0.1703], ["Se", "9b", 0.1689, 0.8311, 0.25], ["S", "3a", 0, 0, 0.9368]], "relaxed_in": "r²SCAN", "starting_structure": "a calculated one from the Materials Project"}, "values": {"formation_energy_with_its_atom_put_in_its_element_eV": 1.01, "the_same_with_no_atom_moved_eV": 1.1, "element_as": "fcc Cu (space group Fm-3m)", "change_of_net_moment_muB": null}, "ground_state": {"method": "r²SCAN", "program": "dft", "energy_above_hull_meV_per_atom": 0, "magnetic_order": "none"}, "notes_on_the_results": {"notes": ["Relaxing moves the nearest atoms: 1 S by 0.06 Å outwards; 3 Se by 0.02 Å outwards.", "It has no moment in this cell, where both spins share an odd number of electrons equally, though a lone vacancy would have at least one unpaired. The crystal's gap in r²SCAN is 1.82 eV, and the vacancy leaves 1.0 holes in the valence band or near it. Electrons or holes crowd the band of so small a cell, and an estimate of that, 0.05 eV, has been taken off the energy.", "A learned potential (PET-OMat) gave DFT its first guess, and found no other low minimum by pushing the atoms around this vacancy."]}, "run_times": {"this_property": ["The learned potential PET-OMat, relaxations of a supercell with a vacancy (63 atoms, 1 defect position): 42 s on 16 vCPUs (AMD EPYC).", "r²SCAN relaxation in a fixed cell, 2 runs (4 k-points, 4 steps): 21 s (64 atoms) and 22 s (63 atoms) on 16 vCPUs (AMD EPYC).", "r²SCAN single point, 3 runs (63 atoms): from 29 s (4 k-points, spin-polarised) to 61 s (3×3×3 k-mesh) on 16 vCPUs (AMD EPYC), summing to 2.1 min.", "r²SCAN single point, 2 runs: 17 s (8 atoms, 6×6×6 k-mesh) and 48 s (63 atoms, 4 k-points) on 4 vCPUs (AMD EPYC).", "Together these used 61 vCPU-minutes.", "Its runs, timed or not, include those on the perfect crystal, but not any shared ones behind its element's energy."]}}